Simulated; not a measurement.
{"material": "amorphous SiO₂/largely crystalline HfO₂ with an oxide layer of 75% In and 25% Lu", "family": "dipole layers between amorphous silica and largely crystalline hafnia", "design": {"dopant": "In", "codopant": "Lu", "share": 25}, "added_cations_1e14_per_cm2": {"In": 5.44, "Lu": 1.81}, "method": "Learned potentials made this structure. NEP89 quenched the two films, and PET-MAD relaxed them, and then, with every mass set to 25 u, melted the middle of the stack at 5000 K, held it at 3200 K for 4.5 ps, cooled it to 1400 K in 9 ps and then to 100 K, and relaxed it. r²SCAN at 500 eV (PAW, Γ point, dipole correction) then relaxed it for up to 12 steps, towards 0.12 eV/Å. Atoms tagged 0 stayed where the potentials put them, and those tagged 2 moved as one body. The undoped stacks' and crystalline oxides' values were calculated beforehand in the DFT code, with the same PAW files. A threshold shift is the vacuum step of a blank, which is the same stack with a layer of HfO₂, less this stack's.", "check_against_measurements": "This method missed its check: for six elements, differences between mean shifts were 0.32 V off, where 0.25 was allowed and predicting no change gives 0.44. That supports a large change's direction, and not its size. The other quantities are unchecked. No measured shift was compared for In. No measured shift was compared for Lu.", "limits": "There is no silicon channel, gate metal or fixed charge, and the layer was put at the interface by hand. The potentials have no explicit long-range electrostatics. PET-MAD's energies favour large dipoles more than r²SCAN's do, so it probably exaggerates differences between layers. The slab's free faces can set its gap. The melt's height is fixed by an assumed volume for each oxide, which the added thickness mostly repeats.", "note": "This is one small glass. Its step scatters from glass to glass by 0.6 to 1.2 V, depending on the layer, so only the mean of many is a prediction. A state's shares are as the DFT code divides it among the atoms, and another division would give other shares.", "zero_of_the_shifts": "The blank only adds HfO₂ to HfO₂, which should shift nothing, yet its vacuum step lies 0.26 ± 0.05 V from that of the stack with no layer, for an unknown cause. So the zero of these shifts is unsure by about that much, and those from the blank were mostly more negative than the measured ones. This layer's mean shift is negative from the blank and positive from the stack with no layer, so the calculation doesn't show which way it moves a threshold.", "threshold_shift_of_all_cells_V": {"mean": -0.205, "standard_error": 0.072, "cells": 127, "mean_from_the_stack_with_no_layer": 0.057}, "r2SCAN": {"vacuum_step_hafnia_less_silica_eV": -1.497, "slab_gap_eV": 3.423, "highest_filled_state_shares": {"Si": 0.0, "O": 0.96, "Hf": 0.04, "In": 0.0, "Lu": 0.0}, "lowest_empty_state_shares": {"Si": 0.02, "O": 0.55, "Hf": 0.08, "In": 0.34, "Lu": 0.01}, "threshold_shift_V": -0.197, "largest_force_left_eV_per_angstrom": 0.117, "dopants": {"In": {"effective_coordination_number": 4.54, "oxygen_bond_angstrom": 2.127, "share_of_its_oxygens_on_Si": 0.44, "share_of_its_oxygens_on_Hf": 0.76}, "Lu": {"effective_coordination_number": 5.16, "oxygen_bond_angstrom": 2.222, "share_of_its_oxygens_on_Si": 0.36, "share_of_its_oxygens_on_Hf": 0.73}}, "Si_O_Si_bridges": 38, "oxygens_on_one_Si": 20, "O_O_bonds": 0}, "structure_from_the_learned_potentials": {"cell_angstrom": [10.5, 10.5, 29.0], "elements": "Si O O O O O Si O O O O O Si Si O Si O O O Si O O O Si O Si Si Si O O Si Si O Si Si Si O O O Si Si O Si O O Si O O O O O Si O Si O O O O Si O Si O Si O O O O O O O O O O O O O O O Hf Hf O O O O O Hf Hf Hf Hf O O O O O O O Hf O Hf Hf O Hf O Hf Hf O O O O O Hf O O O O O O Hf O O O Hf O O Hf Hf O Hf O O Hf O Hf Hf O Hf O O O O O O Hf Hf In In O O O O O O O Lu O In O O Lu O In O In In", "tags": "11011111001111111000010010000111011000100000100000101010101000101110011111122212122121211121221121222221222111211212211212111112221221221112221111111111111111111111", "positions_angstrom": [[6.645, 7.733, 12.428], [8.271, 1.722, 11.841], [5.498, 1.942, 7.771], [5.342, 8.594, 11.989], [7.213, 4.15, 11.144], [3.69, 7.83, 9.87], [2.56, 6.808, 9.404], [2.478, 2.185, 12.375], [8.62, 5.064, 6.672], [3.021, 6.167, 7.978], [2.705, 3.656, 14.595], [9.001, 5.844, 11.979], [4.744, 8.862, 10.476], [7.306, 2.941, 12.269], [2.479, 5.766, 10.623], [4.692, 7.112, 16.491], [3.748, 5.502, 13.078], [2.45, 4.68, 5.769], [6.457, 4.384, 8.001], [3.416, 8.642, 6.233], [3.221, 0.674, 7.411], [8.283, 5.737, 9.237], [1.993, 8.897, 7.029], [6.089, 3.212, 6.949], [1.048, 10.253, 11.999], [8.752, 9.887, 7.294], [2.376, 6.126, 6.463], [6.188, 8.374, 7.784], [5.011, 3.895, 5.946], [3.64, 1.852, 9.867], [2.364, 5.879, 12.242], [3.951, 4.765, 14.518], [9.232, 0.253, 5.994], [7.89, 5.609, 10.817], [1.686, 3.253, 13.331], [0.744, 7.982, 7.555], [3.233, 3.182, 7.764], [9.786, 8.64, 7.466], [1.136, 7.569, 9.091], [7.53, 5.58, 7.788], [8.826, 3.444, 6.573], [0.48, 1.343, 7.612], [0.002, 1.269, 6.052], [3.533, 9.895, 5.202], [1.904, 7.382, 12.658], [3.462, 3.5, 6.165], [7.404, 2.807, 6.102], [4.726, 8.61, 7.166], [8.807, 0.345, 8.613], [3.287, 2.171, 5.258], [9.941, 9.82, 13.993], [3.953, 1.818, 8.313], [6.906, 6.9, 11.048], [2.821, 0.724, 5.805], [6.588, 6.648, 13.625], [9.991, 2.781, 5.645], [5.347, 3.972, 14.764], [9.069, 2.975, 8.115], [5.916, 2.988, 15.941], [6.768, 6.92, 7.366], [9.789, 1.638, 8.672], [0.836, 6.633, 6.625], [8.574, 8.973, 14.408], [7.237, 9.408, 7.12], [3.871, 10.169, 10.876], [0.058, 1.676, 10.115], [10.256, 5.15, 14.667], [3.229, 7.18, 5.552], [1.272, 0.677, 5.291], [7.754, 8.836, 12.973], [8.05, 3.683, 13.581], [5.955, 8.854, 9.353], [3.925, 5.89, 15.714], [3.633, 5.457, 20.037], [0.86, 9.209, 19.545], [10.053, 5.34, 23.748], [1.996, 5.346, 23.788], [7.564, 3.598, 21.98], [9.998, 0.141, 19.702], [0.848, 0.091, 23.368], [7.466, 2.395, 15.854], [10.09, 3.59, 21.791], [1.997, 8.84, 23.788], [1.131, 7.219, 18.036], [4.798, 5.352, 23.729], [2.286, 5.43, 18.364], [3.428, 8.845, 22.253], [10.029, 3.617, 19.736], [1.504, 9.014, 13.694], [8.972, 8.755, 20.177], [4.799, 1.852, 23.731], [0.881, 5.208, 19.743], [10.09, 7.092, 21.792], [4.839, 7.097, 21.771], [0.887, 4.874, 16.99], [8.856, 1.873, 20.213], [8.681, 5.348, 22.276], [8.98, 7.015, 17.806], [8.68, 1.848, 22.275], [0.848, 7.093, 23.37], [7.566, 7.1, 21.98], [6.089, 0.1, 23.363], [4.798, 8.85, 23.727], [3.888, 10.484, 15.93], [0.85, 3.592, 23.37], [2.31, 0.092, 21.97], [4.838, 3.595, 21.775], [5.956, 3.845, 17.353], [8.637, 3.69, 18.277], [6.19, 5.502, 19.402], [6.09, 3.599, 23.363], [5.869, 2.275, 12.556], [8.753, 10.422, 18.13], [7.238, 5.35, 23.792], [3.801, 1.701, 20.142], [2.312, 3.595, 21.973], [10.053, 8.848, 23.747], [9.363, 3.378, 15.272], [10.176, 2.201, 16.554], [2.0, 1.842, 23.787], [9.092, 7.465, 14.83], [6.09, 7.1, 23.36], [8.903, 5.499, 20.084], [4.465, 8.538, 15.813], [5.053, 7.118, 19.711], [0.047, 6.555, 16.183], [3.722, 8.788, 20.147], [3.43, 1.845, 22.256], [7.241, 1.851, 23.798], [7.562, 0.102, 21.981], [7.512, 5.323, 17.876], [7.238, 8.851, 23.793], [3.428, 5.347, 22.255], [5.011, 0.128, 19.667], [2.31, 7.095, 21.968], [8.68, 8.851, 22.274], [2.079, 0.329, 16.647], [4.945, 1.663, 15.892], [1.217, 7.93, 15.355], [4.837, 0.098, 21.774], [10.058, 1.842, 23.744], [10.088, 0.088, 21.789], [10.146, 7.16, 19.641], [8.378, 5.754, 13.875], [7.935, 1.773, 17.854], [7.582, 8.722, 17.564], [6.238, 6.903, 16.98], [6.21, 8.756, 19.177], [3.164, 10.229, 13.992], [7.695, 9.508, 15.64], [0.636, 1.924, 19.188], [3.817, 7.074, 17.944], [8.181, 5.028, 15.954], [4.837, 3.475, 19.398], [3.067, 3.576, 18.025], [2.442, 8.961, 18.335], [0.273, 2.536, 13.784], [4.128, 10.154, 17.946], [4.259, 1.038, 12.466], [6.189, 1.576, 18.981], [1.593, 2.249, 17.337], [1.371, 4.638, 12.566], [1.946, 0.919, 10.522], [9.951, 0.944, 12.481]]}, "structure_after_r2SCAN": {"cell_angstrom": [10.5, 10.5, 29.0], "elements": "Si O O O O O Si O O O O O Si Si O Si O O O Si O O O Si O Si Si Si O O Si Si O Si Si Si O O O Si Si O Si O O Si O O O O O Si O Si O O O O Si O Si O Si O O O O O O O O O O O O O O O Hf Hf O O O O O Hf Hf Hf Hf O O O O O O O Hf O Hf Hf O Hf O Hf Hf O O O O O Hf O O O O O O Hf O O O Hf O O Hf Hf O Hf O O Hf O Hf Hf O Hf O O O O O O Hf Hf In In O O O O O O O Lu O In O O Lu O In O In In", "tags": "11011111001111111000010010000111011000100000100000101010101000101110011111122212122121211121221121222221222111211212211212111112221221221112221111111111111111111111", "positions_angstrom": [[6.494, 7.48, 12.329], [8.182, 1.406, 11.532], [5.498, 1.942, 7.771], [5.286, 8.508, 11.956], [7.204, 3.894, 10.88], [3.71, 7.489, 10.029], [2.488, 6.677, 9.404], [2.408, 1.837, 12.238], [8.62, 5.064, 6.672], [3.021, 6.167, 7.978], [2.564, 3.303, 14.391], [8.807, 5.698, 11.908], [4.691, 8.666, 10.429], [7.263, 2.656, 11.967], [2.254, 5.46, 10.417], [4.597, 6.685, 16.188], [3.601, 5.113, 12.809], [2.45, 4.68, 5.769], [6.457, 4.384, 8.001], [3.416, 8.642, 6.233], [3.221, 0.674, 7.411], [8.291, 5.735, 9.213], [1.993, 8.897, 7.029], [6.089, 3.212, 6.949], [0.942, 9.913, 11.71], [8.752, 9.887, 7.294], [2.376, 6.126, 6.463], [6.188, 8.374, 7.784], [5.011, 3.895, 5.946], [3.64, 1.746, 9.861], [2.193, 5.51, 12.032], [3.829, 4.371, 14.237], [9.232, 0.253, 5.994], [7.76, 5.423, 10.714], [1.557, 2.897, 13.127], [0.744, 7.982, 7.555], [3.233, 3.182, 7.764], [9.786, 8.64, 7.466], [1.146, 7.576, 9.096], [7.53, 5.58, 7.788], [8.826, 3.444, 6.573], [0.48, 1.343, 7.612], [0.002, 1.269, 6.052], [3.533, 9.895, 5.202], [1.746, 7.005, 12.465], [3.462, 3.5, 6.165], [7.404, 2.807, 6.102], [4.726, 8.61, 7.166], [8.807, 0.345, 8.613], [3.287, 2.171, 5.258], [9.858, 9.487, 13.765], [3.953, 1.818, 8.313], [6.608, 6.572, 10.973], [2.821, 0.724, 5.805], [6.394, 6.437, 13.559], [9.991, 2.781, 5.645], [5.23, 3.584, 14.441], [9.069, 2.975, 8.115], [5.787, 2.547, 15.582], [6.768, 6.92, 7.366], [9.789, 1.638, 8.672], [0.836, 6.633, 6.625], [8.499, 8.65, 14.196], [7.237, 9.408, 7.12], [3.769, 9.961, 10.674], [0.068, 1.62, 10.108], [10.069, 4.812, 14.436], [3.229, 7.18, 5.552], [1.272, 0.677, 5.291], [7.723, 8.489, 12.754], [7.976, 3.37, 13.295], [5.93, 8.736, 9.361], [3.807, 5.473, 15.433], [3.511, 4.965, 19.684], [0.754, 8.715, 19.209], [9.942, 4.836, 23.388], [1.885, 4.842, 23.428], [7.453, 3.093, 21.62], [9.914, -0.334, 19.348], [0.737, -0.414, 23.008], [7.327, 1.957, 15.457], [9.979, 3.085, 21.431], [1.886, 8.335, 23.428], [1.037, 6.724, 17.735], [4.686, 4.848, 23.369], [2.177, 4.933, 18.047], [3.317, 8.34, 21.893], [9.908, 3.112, 19.37], [1.374, 8.678, 13.424], [8.86, 8.26, 19.821], [4.688, 1.347, 23.371], [0.761, 4.696, 19.41], [9.979, 6.587, 21.432], [4.728, 6.592, 21.411], [0.74, 4.389, 16.675], [8.752, 1.372, 19.858], [8.57, 4.843, 21.916], [8.876, 6.541, 17.488], [8.569, 1.343, 21.915], [0.737, 6.588, 23.01], [7.455, 6.595, 21.62], [5.978, -0.404, 23.003], [4.687, 8.345, 23.367], [3.772, 10.04, 15.609], [0.738, 3.087, 23.01], [2.199, -0.412, 21.61], [4.727, 3.091, 21.415], [5.802, 3.34, 17.023], [8.49, 3.173, 17.926], [6.049, 4.99, 19.092], [5.979, 3.094, 23.003], [5.815, 2.033, 12.254], [8.691, 9.908, 17.784], [7.127, 4.845, 23.432], [3.703, 1.2, 19.782], [2.201, 3.091, 21.613], [9.942, 8.344, 23.387], [9.222, 2.991, 14.991], [9.958, 1.68, 16.221], [1.889, 1.337, 23.427], [8.979, 7.142, 14.675], [5.979, 6.595, 23.0], [8.766, 5.003, 19.693], [4.392, 8.108, 15.505], [4.938, 6.63, 19.364], [-0.018, 6.18, 15.895], [3.607, 8.294, 19.796], [3.318, 1.34, 21.896], [7.13, 1.347, 23.438], [7.451, -0.403, 21.621], [7.419, 4.843, 17.636], [7.127, 8.346, 23.433], [3.317, 4.842, 21.895], [4.916, -0.365, 19.316], [2.198, 6.59, 21.608], [8.569, 8.346, 21.914], [1.957, -0.083, 16.266], [4.82, 1.22, 15.41], [1.14, 7.593, 15.114], [4.726, -0.407, 21.414], [9.947, 1.337, 23.384], [9.977, -0.416, 21.428], [10.039, 6.68, 19.303], [8.147, 5.442, 13.766], [7.859, 1.24, 17.412], [7.476, 8.25, 17.257], [6.128, 6.444, 16.713], [6.094, 8.271, 18.858], [3.042, 9.81, 13.704], [7.554, 9.182, 15.384], [0.522, 1.448, 18.803], [3.698, 6.629, 17.622], [7.962, 4.573, 15.685], [4.709, 2.959, 19.012], [2.925, 3.087, 17.684], [2.336, 8.474, 17.994], [0.154, 2.168, 13.559], [3.987, 9.705, 17.613], [4.243, 0.756, 12.321], [6.098, 1.034, 18.557], [1.414, 1.822, 16.924], [1.208, 4.267, 12.357], [1.929, 0.712, 10.371], [9.854, 0.612, 12.187]]}, "run_times": ["melt and quench of 2 cells with the learned potential PET-MAD, 64 runs (164 atoms): 2,206 to 5,253 s each on 4 vCPUs (AMD EPYC, Intel Xeon).", "r²SCAN relaxation, 128 runs (164 atoms): 121 to 874 s each on 16 vCPUs (AMD EPYC, Intel Xeon).", "HSE06 single point, 4 runs (164 atoms): 380 to 559 s each on 16 vCPUs (AMD EPYC)."]}